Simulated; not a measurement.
{"formula": "Ag2SnSe3", "space_group": "Imm2", "property": "point defect", "of": {"defect": "Cr on Sn's site"}, "method": {"name": "HSE06 supercell at one k-point, with the atoms held where r²SCAN+rVV10 left them after a search in PBEsol, and corrected for its size", "program": "VASP 6.6.1, with our DFT code for the band gap and the permittivities, and pydefect 0.10.1 for the correction", "known_error": "Twelve levels of V to Ni in five semiconductors, none an oxide or halide, lay 0.2 eV too near the valence band on average and up to 0.75; those tests had no host whose gap r²SCAN closes."}, "notes": ["Charges from +2 to −2 were calculated, in a supercell of 48 atoms whose images lie 10.4 Å apart. There, at one mean-value k-point, away from Γ, VASP relaxed 25 defect structures with PBEsol, and then, with r²SCAN+rVV10, the best at each charge that the defect held. A relaxation stops, often at its first step in the second functional, once it is predicted to gain under 4 meV more in the first or 8 meV in the second, and that gain is counted. One that runs out of steps may have up to 50 meV left. The size correction (after Kumagai and Oba) uses a static permittivity of 10.0 to 13.0 by axis, from our DFT code's perturbation theory with r²SCAN. That functional gives this crystal next to no gap, so the permittivity is a rough one, from a coarse k-mesh that avoids the points of high symmetry, and with the response to a field in HSE06.", "Where Cr has a partly filled d or f shell, its levels are less sure, since its structures and spins are r²SCAN's, and a hybrid too can misplace such a shell.", "Only the nearest neighbours are listed, so longer bonds may be left out.", "The values leave out spin–orbit coupling.", "The remaining notes are on the crystal's structure and ground state.", "r²SCAN+rVV10 puts Cu's and Ag's filled d levels too high, so such a compound's gap is typically 0.6 to 1.1 eV too narrow, and can close."], "caution": "Some of these results are doubtful; see the notes after them.", "structure": {"cell": {"a": 4.216, "b": 12.638, "c": 6.156}, "sites": [["Ag", "4d", 0, 0.3357, 0], ["Sn", "2a", 0, 0, 0.0338], ["Se", "2b", 0, 0.5, 0.2707], ["Se", "4d", 0, 0.1679, 0.2512]], "relaxed_in": "r²SCAN+rVV10", "starting_structure": "a calculated one from the Open Quantum Materials Database"}, "values": {"host_band_gap_eV": 0.11, "stable_charges": [0, -1], "transition_levels": [{"charges": "0/-1", "above_valence_band_eV": 0.07, "below_conduction_band_eV": 0.04}]}, "ground_state": {"method": "r²SCAN+rVV10", "program": "our DFT code", "energy_above_hull_meV_per_atom": 34, "magnetic_order": "none"}, "notes_on_the_results": {"notes": ["VASP then ran HSE06 on three of the defect's structures and on the perfect cell, with the atoms held. Those are the states that were stable in r²SCAN or might become so, and the hybrid hasn't tested any other charge. The valence-band top is the perfect cell's highest level, moved by r²SCAN's step from its k-point to the true top, and the gap of 0.1 eV is HSE06's by our DFT code.", "As the Fermi level rises through the gap, the defect's charge goes from 0 to −1. (0/−1) lies 0.07 eV above the valence-band top and 0.04 eV below the conduction-band bottom. No positive state was found to be stable in the gap (though the crossing (+1/0) lies only 0.28 eV inside the valence band).", "Counting from the valence-band top, the study from r²SCAN+rVV10's energies, in the same gap, has no level in the gap.", "At a charge of 0, with two unpaired electrons and 74% of the atoms' spin on one Cr, it has 4 Se at 2.33 to 2.45 Å, where Sn had 4 Se at 2.51 to 2.66 Å. At a charge of −1, with three unpaired electrons and 87% of the atoms' spin on one Cr, it has 4 Se at 2.37 to 2.47 Å, where Sn had 4 Se at 2.51 to 2.66 Å, and lies 0.3 Å off the site.", "The level (0/−1) lies so near the conduction-band bottom that the charge −1 may not be stable.", "In r²SCAN+rVV10 the crystal's bands meet or nearly do, so its step to the valence-band top is rough.", "The remaining notes are on the crystal's structure and ground state.", "Another structure of this formula, one built by analogy in space group Cc, lies 16 meV per atom below the crystal."]}, "run_times": {"this_property": ["Our DFT code, r²SCAN single point, 2 runs (6 atoms): 8 s (72 k-points) and 24 s (540 k-points) on 4 vCPUs (AMD EPYC).", "Our DFT code, r²SCAN single point with band energies, 2 runs (6 atoms, 320 k-points): 13 s (bands at 210 k-points) and 27 s (bands at 711 k-points) on 16 vCPUs (AMD EPYC).", "Our DFT code, r²SCAN single point with band energies, 3 runs (6 atoms): from 12 s (135 k-points, bands at 4 k-points) to 23 s (320 k-points, bands at 36 k-points) on 4 vCPUs (AMD EPYC), summing to 56 s.", "Our DFT code, HSE06 single point with band energies, 3 runs (6 atoms, 135 k-points): from 2.1 min (bands at 5 k-points) to 2.4 min (bands at 7 k-points) on 16 vCPUs (AMD EPYC), summing to 6.8 min.", "Our DFT code, HSE06 single point (6 atoms, 135 k-points): 65 s on 16 vCPUs (AMD EPYC).", "Our DFT code, r²SCAN DFPT permittivity and Born charges with their ground state, stopped by an error (6 atoms, 48 k-points): 79 s on 16 vCPUs (AMD EPYC).", "Our DFT code, HSE06 DFPT permittivity and Born charges with their ground state (6 atoms, 48 k-points): 24 min on 16 vCPUs (AMD EPYC).", "Our DFT code, r²SCAN DFPT Γ-point phonons with their ground state (6 atoms, 48 k-points): 8.5 min on 4 vCPUs (AMD EPYC).", "pydefect, finite-size charge corrections, 24 runs: 2 to 4 s each on 4 vCPUs, summing to 57 s.", "Its runs, timed or not, include those on the perfect crystal, and the semilocal search for the defect's structures."]}}